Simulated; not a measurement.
{"formula": "Sr2MnCu3Ge4", "space_group": "P-4m2", "property": "electric field gradients and quadrupole couplings", "method": {"name": "r²SCAN", "program": "dft", "known_error": "In our tests on 74 crystals, none a known magnet or with a U, 83 quadrupole couplings lay typically 10% from the measured ones, but small ones can be far off, and in four salts with nearly degenerate d orbitals Fe's Mössbauer splittings were mostly 1.6 to 3 times too large."}, "notes": ["The gradients are for atoms at rest. Vzz is the tensor's principal value of largest size. A coupling is the size of eQVzz/h, for the isotope's tabulated quadrupole moment Q (Stone, IAEA, INDC(NDS)-0833, 2021). A site's number counts its element's sites in the structure's order.", "The gradients are those of the magnetic state, whose order, uneven filling of the orbitals or slight distortion can give a site a gradient or an asymmetry that the structure's symmetry forbids. Where it makes a site's atoms differ, the largest is given. An NQR line leaves out the hyperfine field of that order, which would split it.", "The remaining notes are on the crystal's structure and ground state.", "r²SCAN can give a metal moments that are too large, or that the real one lacks, and can choose the wrong order."], "caution": "Some of these results are doubtful; see the notes after them.", "values": {"sites": {"Sr": {"Vzz_1e21_V_per_m2": 1.96, "asymmetry": 0.32, "isotope": "87Sr", "quadrupole_coupling_size_MHz": 14.4, "highest_NQR_line_MHz": 2.38}, "Mn": {"Vzz_1e21_V_per_m2": 0.81, "asymmetry": 0.0, "isotope": "55Mn", "quadrupole_coupling_size_MHz": 6.43, "highest_NQR_line_MHz": 1.93}, "Cu1": {"Vzz_1e21_V_per_m2": 0.86, "asymmetry": 0.0, "Vzz_axis": "along c", "isotope": "63Cu", "quadrupole_coupling_size_MHz": 4.56, "highest_NQR_line_MHz": 2.28}, "Cu2": {"Vzz_1e21_V_per_m2": -1.36, "asymmetry": 0.03, "Vzz_axis": "along c (towards a neighbouring Ge)", "isotope": "63Cu", "quadrupole_coupling_size_MHz": 7.23, "highest_NQR_line_MHz": 3.61}, "Ge1": {"Vzz_1e21_V_per_m2": -11.9, "asymmetry": 0.0, "isotope": "73Ge", "quadrupole_coupling_size_MHz": 56.5, "highest_NQR_line_MHz": 9.42}, "Ge2": {"Vzz_1e21_V_per_m2": -12.3, "asymmetry": 0.0, "isotope": "73Ge", "quadrupole_coupling_size_MHz": 58.1, "highest_NQR_line_MHz": 9.69}, "Ge3": {"Vzz_1e21_V_per_m2": -5.67, "asymmetry": 0.12, "isotope": "73Ge", "quadrupole_coupling_size_MHz": 26.8, "highest_NQR_line_MHz": 4.47}}}, "structure": {"cell": {"a": 4.261, "c": 10.403}, "sites": [["Sr", "2g", 0, 0.5, 0.2528], ["Mn", "1a", 0, 0, 0], ["Cu", "1b", 0.5, 0.5, 0], ["Cu", "2g", 0, 0.5, 0.6275], ["Ge", "1c", 0.5, 0.5, 0.5], ["Ge", "1d", 0, 0, 0.5], ["Ge", "2g", 0, 0.5, 0.8696]], "relaxed_in": "r²SCAN", "starting_structure": "a calculated one from the Alexandria database"}, "ground_state": {"method": "r²SCAN", "program": "dft", "energy_above_hull_meV_per_atom": 39, "magnetic_order": "antiferromagnetic"}, "notes_on_the_results": {"notes": ["At Cu1, a coarser mesh of k-points changes the gradient by 13%.", "By Löwdin's projections, Cu1's d orbitals hold 9.71 electrons, and dxy + dx²−y² − (dxz + dyz)/2 − dz² is −0.01, with z along the axis of Vzz; Cu2's d orbitals hold 9.69 electrons, and dxy + dx²−y² − (dxz + dyz)/2 − dz² is −0.02, with z along the axis of Vzz. These counts move charge from anions to cations, so they compare only between sites with like neighbours, and to about 0.03 electron. A positive imbalance makes Vzz more positive, but uneven p orbitals, which aren't counted, often outweigh it.", "At Sr, Mn, Ge1, Ge2 and Ge3, a coarser mesh of k-points may change the gradient by up to a quarter, or by 0.04 × 10²¹ V/m² where it is small."]}, "run_times": {"this_property": ["r²SCAN single point with electric field gradients, 2 runs (20 atoms, spin-polarised): 49 s (256 k-points) and 85 s (484 k-points) on 16 vCPUs (AMD EPYC).", "r²SCAN single point (20 atoms, 256 k-points, spin-polarised): 85 s on 16 vCPUs (AMD EPYC).", "Together these used 58 vCPU-minutes."]}}